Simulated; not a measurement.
{"formula": "YbU(PO4)2", "space_group": "C2", "property": "a calculation that gave no result", "of": {"calculation": "the analysis of the shells"}, "method": {"name": "the analysis of the shells, for the crystal as relaxed in r²SCAN+U (U = 1 eV on uranium)", "program": "dft"}, "notes": ["The remaining notes are on the crystal's structure and ground state.", "r²SCAN binds trivalent Yb too weakly, by about 0.6 eV for each Yb atom beyond its usual error, and divalent YbCl₂ by 0.4, in our tests against measurement. It also puts Yb's filled 4f levels too high, which narrows the gap of a compound of divalent Yb or closes it.", "The ground state's moments on uranium are the spins alone, without the orbital moments that spin–orbit coupling brings. The real moments on uranium, and their order, may be quite different, or they may vanish.", "r²SCAN+U can choose the wrong magnetic order, or give one to a crystal that really has none."], "caution": "The crystal's structure or ground state is in some doubt; see the notes after the results.", "structure": {"cell": {"a": 7.493, "b": 5.059, "c": 7.977, "beta": 91.56}, "sites": [["Yb", "2a", 0, 0, 0], ["U", "2b", 0, 0.9843, 0.5], ["P", "4c", 0.1076, 0.4335, 0.7572], ["O", "4c", 0.0548, 0.244, 0.2513], ["O", "4c", 0.0536, 0.7262, 0.7579], ["O", "4c", 0.213, 0.354, 0.915], ["O", "4c", 0.2017, 0.3729, 0.5892]], "relaxed_in": "r²SCAN+U (U = 1 eV on uranium)", "starting_structure": "a calculated one from the Alexandria database"}, "ground_state": {"method": "r²SCAN+U", "program": "dft", "energy_above_hull_meV_per_atom": 0, "magnetic_order": "antiferromagnetic"}, "notes_on_the_results": {"notes": ["The DFT code has no result, since this run didn't finish.", "The remaining notes are on the crystal's structure and ground state.", "The ground state's Fermi level lies less than 0.1 eV above a gap of about 0.6 eV, with 2 electrons between them for every 24 atoms, and less than 0.1 eV below a gap of about 1.5 eV, with 2 holes between them for every 24 atoms.", "The crystal comes out as a metal with its U, which suits insulators: a U favours moments, and an order of charges or orbitals that would open a gap can be missed.", "A further run with spin–orbit coupling ended with markedly other moments than the ground state's, which may or may not be the coupling's doing."]}, "run_times": {"this_calculation": ["r²SCAN+U single point with density of states, with its SCF unconverged (24 atoms, 200 k-points, 1,260-point k-mesh for the density of states, spin-polarised): 16 min on 16 vCPUs (Intel Xeon).", "r²SCAN+U single point with density of states, with its SCF unconverged, 2 runs (24 atoms, 616 k-points, 1,260-point k-mesh for the density of states, spin-polarised): 12 to 83 min each on 32 vCPUs.", "r²SCAN+U single point with density of states (24 atoms, 200 k-points, 1,260-point k-mesh for the density of states, spin-polarised): 43 min on 32 vCPUs (Intel Xeon).", "r²SCAN+U single point with density of states, out of memory (24 atoms, 616 k-points, 1,260-point k-mesh for the density of states, spin-polarised): 4 s on 32 vCPUs (AMD EPYC).", "Together these used 78 vCPU-hours."]}}